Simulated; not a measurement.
{"formula": "RbGdMo2O8", "space_group": "P-3m1", "property": "band gap", "method": {"name": "HSE06, without phonons or spin–orbit coupling", "program": "dft", "known_error": "In our tests on 35 oxides of early transition metals to which it gave over 4 eV, HSE06's gap was always wider than the measured one, mostly an edge of absorption, by 1.0 eV on average."}, "notes": ["The least direct gap is taken within one spin.", "HSE06 with spin–orbit coupling isn't set up here for magnets.", "The remaining notes are on the crystal's structure and ground state.", "r²SCAN can choose the wrong magnetic order, or give one to a crystal that really has none."], "caution": "The crystal's structure or ground state is in some doubt; see the notes after the results.", "values": {"band_gap_eV": 5.51, "gap_type": "indirect, but nearly direct", "valence_top_at": "M", "conduction_bottom_at": "Γ", "least_direct_gap_eV": 5.54, "least_direct_gap_at": "Γ", "band_gap_with_spin_orbit_eV": null}, "structure": {"cell": {"a": 6.009, "c": 7.753}, "sites": [["Rb", "1a", 0, 0, 0], ["Gd", "1b", 0, 0, 0.5], ["Mo", "2d", "1/3", "2/3", 0.2418], ["O", "2d", "1/3", "2/3", 0.0198], ["O", "6i", 0.1714, 0.8286, 0.3163]], "relaxed_in": "r²SCAN", "starting_structure": "a calculated one from the Open Quantum Materials Database"}, "ground_state": {"method": "r²SCAN", "program": "dft", "energy_above_hull_meV_per_atom": 38, "band_gap_eV": 4.45, "magnetic_order": "ferromagnetic", "kind_of_order_is_decided_in_this_method": false}, "notes_on_the_results": {"notes": ["Both edges belong to the majority spin.", "The remaining notes are on the crystal's structure and ground state.", "The crystal lies 38 meV per atom above another structure of this formula, one from the Materials Project in space group Pbcn.", "The magnetic order is undecided, since the lowest states are too close to rank with confidence.", "The gap depends on the order: in r²SCAN and on the same k-points, another state, with opposed spins and no net moment, has a gap that is 0.06 eV wider."]}, "run_times": {"this_property": ["HSE06 single point with band energies (12 atoms, 18 k-points, bands at 2 k-points, spin-polarised): 33 s on 16 vCPUs (Intel Xeon)."]}}